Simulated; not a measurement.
{"formula": "PbSn3Cl8", "space_group": "Pm-3m", "property": "relaxed structure and formation energy", "method": {"name": "r²SCAN+rVV10", "program": "dft"}, "notes": ["The values with spin–orbit coupling rest on a further run, with no atom moved. All the others leave it out. In our tests on four compounds of Pb, formation energies lay 0.12 eV per atom below measured enthalpies on average without the coupling, and 0.03 below with it.", "The hull is built from a list of measured and predicted phases of these elements, in the same method. Most of those were relaxed by a learned potential and then loosely by DFT, which in a few left the potential's cell as it was.", "Without spin–orbit coupling, which lowers free atoms of Tl, Pb, Bi and Po, the cohesive energy is too high.", "The formation energy is relative to fcc Pb, grey Sn and Cl₂ molecules.", "Our list of phases has no other structure of this formula, so none was compared.", "Without spin–orbit coupling, the gap in r²SCAN+rVV10 of a halide of Tl or Pb is typically about 10% too narrow.", "With spin–orbit coupling a gap in r²SCAN+rVV10 is usually too narrow, so it needn't be nearer the real one than the gap without."], "structure": {"cell": {"a": 6.893}, "sites": [["Pb", "1a", 0, 0, 0], ["Sn", "3c", 0, 0.5, 0.5], ["Cl", "8g", 0.2515, 0.2515, 0.2515]], "relaxed_in": "r²SCAN+rVV10", "before_relaxation": {"source": "a calculated one from the Alexandria database", "space_group": "R-3m", "cell": {"a": 8.667, "c": 18.646}, "sites": [["Pb", "3a", 0, 0, 0], ["Sn", "9e", 0.5, 0, 0], ["Cl", "6c", 0, 0, 0.2547], ["Cl", "18h", 0.1644, 0.8356, 0.5874]]}}, "values": {"formation_energy_eV_per_atom": -1.216, "energy_above_hull_meV_per_atom": 63, "cohesive_energy_eV_per_atom": 3.22, "band_gap_eV": 2.91, "gap_is_direct": false, "least_direct_gap_eV": 3.38, "density_g_per_cm3": 4.29, "volume_Å3_per_atom": 27.29, "magnetic_order": "none", "formation_energy_with_spin_orbit_eV_per_atom": -1.18, "band_gap_with_spin_orbit_eV": 2.66, "least_direct_gap_with_spin_orbit_eV": 3.23, "dimensions_of_bonding": 3, "is_polar": false, "nearest_neighbours_Å": {"Sn–Cl": 2.98, "Pb–Cl": 3.0}, "neighbours": {"Pb": "8 Cl at 3.00 Å [PbCl₈ cube]", "Sn": "8 Cl at 2.98 Å [SnCl₈ cube]", "Cl": "3 Sn at 2.98 Å and 1 Pb at 3.00 Å"}, "lowest_mixture_of_other_formulas": [{"formula": "SnCl2", "space_group": "Pnma", "share_of_atoms": 0.75, "formation_energy_eV_per_atom": -1.218, "structure_is_from": "the Materials Project"}, {"formula": "PbCl2", "space_group": "Pnma", "share_of_atoms": 0.25, "formation_energy_eV_per_atom": -1.464, "structure_is_from": "the Materials Project"}], "energy_above_that_mixture_meV_per_atom": 63}, "notes_on_the_results": {"notes": ["DFT reaches this structure both by itself and after a learned potential has taken the relaxation's first steps. No distortion of lower symmetry was looked for, except any that an order of spins or orbitals brings, so the crystal may be unstable against one.", "The crystal's relaxation began in space group R-3m with 12 atoms in the primitive cell, and ended within 0.03 Å of the higher symmetry of space group Pm-3m.", "Through its 8 Cl, Pb shares edges with 12 Sn. Through its 8 Cl, Sn shares edges with 4 Pb and 8 Sn.", "The crystal's strongest bonds, judged by their lengths, formed layers before its relaxation, and now form a three-dimensional network. A bond that joins them, Sn–Cl, has shortened from 4.74 to 2.98 Å.", "No moments survive from a start with parallel spins.", "The band gap is indirect, from R to X. The least direct gap lies at X."], "on_the_method": {"known_error": "On compounds with a large volume per atom in our tests, it missed measured formation enthalpies by 0.06 eV per atom and volumes by 1.7% on average. Its competing phases and elements may have used any of our builds. Put on one zero, their energies agreed within 0.13 meV per atom in nine of ten, but about one magnetic run in fifty ended in another state."}}, "run_times": {"relaxation_and_ground_state": ["The learned potential PET-MAD, first guess at the structure, which DFT may not use (12 atoms): 8 s on 4 vCPUs (AMD EPYC).", "r²SCAN+rVV10 single point, 3 runs (12 atoms, 3×3×3 k-mesh): from 7 s to 14 s (spin-polarised) on 4 vCPUs (Intel Xeon), summing to 35 s.", "r²SCAN+rVV10 relaxation, 4 runs (12 atoms): from 10 s (3×3×3 k-mesh, 4 steps) to 24 s (3×3×3 k-mesh, 11 steps) on 4 vCPUs (Intel Xeon), summing to 74 s.", "r²SCAN+rVV10 relaxation (12 atoms, 128 k-points, 2 steps): 6 s on 16 vCPUs (Intel Xeon).", "r²SCAN+rVV10 single point with band energies (12 atoms, 32 k-points, bands at 42 k-points): 7 s on 16 vCPUs (Intel Xeon).", "r²SCAN+rVV10 single point with band energies, 2 runs (12 atoms, 32 k-points, bands at 21 k-points): 16 s each on 4 vCPUs (Intel Xeon).", "r²SCAN+rVV10+SOC single point with band energies, 2 runs (12 atoms, 3×3×3 k-mesh): 7 s (bands at 10 k-points) and 8 s (with a search for the band edges over many further k-points) on 16 vCPUs (Intel Xeon).", "Together these used 17 vCPU-minutes."]}}